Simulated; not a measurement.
{"property": "how strain changes a point defect's energies", "host": "θ-phase CuAl2", "formula": "CuAl2", "defect": "Cr on a site of Al", "symbol": "Cr_Al", "method": "Plane-wave PAW DFT, in a supercell of 96 sites with 6×6×6 k-points, Methfessel–Paxton smearing of 0.2 eV and the defect's own symmetry, at 0 K and without vibrations, dispersion or spin–orbit coupling. It started on that site and was rattled and relaxed, and no other site was searched. PBEsol relaxed the atoms to 0.005 eV/Å without strain, and to 0.01 at each strain of the series. r²SCAN and RPBE each moved the atoms again, without strain. Each method has its own lattice and elastic constants, and its cutoff's middle is 390 eV in PBEsol, 570 eV in r²SCAN and 390 eV in RPBE. Each relaxed cell was searched for lower electronic states of that symmetry. A strained one starts from the unstrained structure and magnetic order, so another form may come lower under strain. Dipoles come from the stress less the perfect supercell's, averaged over the defect's own symmetry.", "known_error": "On about 4×4×4 k-points the main method (PBEsol, or RPBE in Fe, Co and Ni) missed 63 measured volumes of solutes and vacancies in elemental metals by just over 25% of their mean size on average, with every clear sign right, which narrowly fails a mark that was set beforehand. It was worst in iron and for both vacancies that were checked, whose contractions came out about twice the measured ones. No compound was checked. The series' departures from straight lines depend on the k-mesh, and are unsure.", "definitions": "Strain and stress are positive in tension. The conventional cell's a lies along x and its b in the plane of x and y, and tensors are listed as xx, yy, zz, yz, xz and xy. The elastic dipole is minus the formation energy's slope in the strain, with the atoms' chemical potentials fixed. The relaxation volume is that energy's slope in the pressure, where 1 Å³ is 6.24 meV/GPa. It's the crystal's change of volume at a fixed number of sites. An atom's listed neighbours are only its nearest, and may leave out bonds that are over about a tenth longer. Under biaxial strain the crystal is a film on the named plane with a free face, and under uniaxial stress a bar along the named direction with free sides, both by linear elasticity.", "notes": ["In this host the slopes under biaxial strain or uniaxial stress may depend on the k-mesh. In three of eight repeats on a finer k-mesh in non-cubic metals, a single defect's slope under biaxial strain or uniaxial stress moved by 12 to 17%, while its volume held."], "host_crystal": {"space_group": "I4/mcm", "a_b_c_Å": {"PBEsol": [5.999, 5.999, 4.818], "r²SCAN": [6.0, 6.0, 4.801], "RPBE": [6.107, 6.107, 4.913]}, "volume_per_atom_Å3": {"PBEsol": 14.45, "r²SCAN": 14.4, "RPBE": 15.27}, "bulk_modulus_GPa": {"PBEsol": 109, "r²SCAN": 114, "RPBE": 94}, "elastic_constants_in_PBEsol_GPa": {"C11": 186, "C12": 78, "C13": 65, "C33": 194, "C44": 33, "C66": 54}}, "structure_in_PBEsol": {"point_group_within_0.04_Å": "mm2", "in_words": "One Cr has 1 Al at 2.62 Å, 4 Cu at 2.65 Å and 2 Al at 2.81 Å, and lies on a site of Al, which in the perfect crystal has 5 neighbours at a mean 2.59 Å. The largest moments, in μB, are 2.92 on Cr.", "nearest_atoms_Å": ["Cr 0.00 0.00 0.00", "Al -1.85 -1.85 0.00", "Cu -0.91 2.17 1.21", "Cu -0.91 2.17 -1.21", "Cu 2.17 -0.91 -1.21", "Cu 2.17 -0.91 1.21", "Al 1.12 1.12 2.32", "Al 1.12 1.12 -2.32"]}, "change_in_the_cell's_moment_μB": {"PBEsol": 3.1, "r²SCAN": 3.6, "RPBE": 3.5}, "guest's_moment_μB": {"PBEsol": 2.9, "r²SCAN": 3.5, "RPBE": 3.3}, "Bader_charges_and_volumes_in_PBEsol": "Cr +0.21 e and 14.7 Å³; the perfect host's Al +0.90 e and 11.9 Å³; the perfect host's Cu -1.81 e and 19.5 Å³", "elastic_dipole_eV": {"PBEsol": [-1.3, -1.3, -4.1, 0.0, 0.0, -0.9], "r²SCAN": [0.3, 0.3, -2.4, 0.0, 0.0, -1.0], "RPBE": [-0.2, -0.2, -2.8, 0.0, 0.0, -0.8]}, "relaxation_volume_Å3": {"PBEsol": -3.4, "r²SCAN": -0.9, "RPBE": -1.9}, "slopes_of_the_formation_energy": {"meV_per_%_of_biaxial_strain": {"(0 0 1)": {"PBEsol": -1, "r²SCAN": -22, "RPBE": -13}}, "meV_per_%_of_strain_under_uniaxial_stress": {"[1 0 0]": {"PBEsol": 0, "r²SCAN": -7, "RPBE": -4}}}, "agreement_of_the_methods": "Each of the defect's volumes and slopes has 3 methods. Of the 2 that aren't close to zero, they agree on every sign, and their range is a median 84% of the largest size.", "series_in_PBEsol": {"hydrostatic_pressure": {"volume_change_%": [-1.5, 0.0, 1.5], "pressure_GPa": [1.69, 0.0, -1.58], "defect": {"change_in_formation_energy_meV": [-35, 0, 33], "mean_distance_from_Cr_to_its_3_nearest_Al_Å": [2.732, 2.747, 2.762]}}, "biaxial_strain_on_(0 0 1)": {"strain_%": [-2.0, -1.0, 0.0, 1.0, 2.0], "stress_GPa": [-4.53, -2.26, 0.0, 2.13, 4.16], "volume_change_per_unit_strain": 1.33, "defect": {"change_in_formation_energy_meV": [-15, -4, 0, -8, -32], "mean_distance_from_Cr_to_its_3_nearest_Al_Å": [2.738, 2.742, 2.747, 2.751, 2.756]}}, "uniaxial_stress_along_[1 0 0]": {"strain_%": [-1.0, 0.0, 1.0], "stress_GPa": [-1.43, 0.0, 1.45], "volume_change_per_unit_strain": 0.44, "defect": {"change_in_formation_energy_meV": [-3, 0, -4], "mean_distance_from_Cr_to_its_3_nearest_Al_Å": [2.746, 2.747, 2.748]}}}, "run_times": ["PBEsol relaxation, in the DFT code (96 atoms): 23 s on 32 vCPUs (AMD EPYC).", "PBEsol relaxation and search for lower states of the perfect supercell, in the DFT code (96 atoms): 37 s on 32 vCPUs (AMD EPYC).", "PBEsol relaxation and search for lower states, in the DFT code (96 atoms): 188 s on 32 vCPUs (AMD EPYC).", "PBEsol relaxations and searches for lower states under strain of the perfect supercell, in the DFT code, 3 runs (96 atoms): 70 to 139 s each on 32 vCPUs (AMD EPYC).", "PBEsol relaxations and searches for lower states under strain, in the DFT code, 3 runs (96 atoms): 636 to 1,063 s each on 32 vCPUs (AMD EPYC, Intel Xeon).", "r²SCAN relaxation and search for lower states of the perfect supercell, in the DFT code (96 atoms): 87 s on 32 vCPUs (AMD EPYC).", "r²SCAN relaxation and search for lower states, in the DFT code (96 atoms): 607 s on 32 vCPUs (AMD EPYC).", "RPBE relaxation and search for lower states of the perfect supercell, in the DFT code (96 atoms): 33 s on 32 vCPUs (AMD EPYC).", "RPBE relaxation and search for lower states, in the DFT code (96 atoms): 754 s on 32 vCPUs (Intel Xeon)."]}